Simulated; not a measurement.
{"material": "amorphous Ge₂₀Ag₁₁Se₄₇S₂₂", "family": "infrared chalcogenide glasses", "design": {"base": "Se", "second": "S", "second_percent": 22, "third": "Ge", "third_percent": 20, "fourth": "Ag", "fourth_percent": 11}, "nominal_atomic_percent": {"Ag": 11.0, "Ge": 20.0, "S": 22.0, "Se": 47.0}, "method": "One cell of this glass, which learned potentials quenched from the melt and DFT then relaxed. One cell's values scatter about the glass's. The melts were cooled under a load, which was chosen to bring six trial glasses near their measured densities. So fast a quench leaves more disorder than a real glass has, and the composition may really crystallise or unmix. VASP then calculated the cells in r²SCAN+rVV10 at one k-point, without spin. A cell counts as relaxed if no force is over 0.15 eV/Å. A learned potential proposes how the ions follow a strain or a field, and directions in which it slides are pinned. That can leave one cell's modulus a fifth too high. The moduli are Voigt's averages, an upper bound. Neighbours are counted within 0.4 Å of the sum of their covalent radii but not across four-membered rings, and their means are over the atoms. The mean bond length averages each kind of bond's median. The formation energy is from the elements' crystals and molecules, whose runs had their own cutoff and k-meshes, with no correction. The electrons' responses are plain r²SCAN's. The spectrum is of independent electrons on a finer mesh, with the empty bands raised by HSE06's shift. Tauc's line is fitted where α is 100,000 to 400,000 per cm. The index is at 1550 nm, from that spectrum alone. The index leaves out the defects' absorption, below the Tauc gap or under 0.25 eV in r²SCAN. A nearly gapless cell's index can be a fifth from the others'.", "check_against_measurements": {"summary": "Against measurements on chalcogenide films and glasses, this method's mean error, and its root-mean-square error in a change, were: density 3% low and 4% (32 cases, and 1 with no value); Young's modulus 14% low and 20% (32 cases); index 7% high and 11% (18 cases); dielectric constant κ 4% high and 24% (8 cases, and 2 with no value); Tauc gap 22% low and 29% (27 cases). Over amorphous materials of all sorts, they were 1% high and 2% for 50 bond lengths, and 1% high and 13% for 53 coordination numbers. Between like materials the Tauc gap did no better than predicting no change. There were too few cases to judge dielectric constant κ. No formation energy or thermal conductivity was compared.", "properties": {"density": {"bar": "met", "least_change_taken_as_resolved": "10%"}, "Young's modulus": {"bar": "missed, with an error in a change of 20%, against a bar of 13% and 44% for predicting no change", "least_change_taken_as_resolved": "22%"}, "refractive index": {"bar": "missed, with an error in a change of 11%, against a bar of 3.5% and 22% for predicting no change", "least_change_taken_as_resolved": "13%"}, "mean bond length": {"bar": "missed, with an error in a change of 2.7% among films, against a bar of 2% and 22% for predicting no change", "least_change_taken_as_resolved": "4%"}, "mean coordination number": {"bar": "missed, with an error in a change of 13% (15% among films), against a bar of 10% and 69% for predicting no change", "least_change_taken_as_resolved": "17%"}}, "failed": {"Tauc gap, between like materials": "an error in a change of 29%, against a bar of 9% and 24% for predicting no change"}}, "atoms_in_the_cell": {"Ag": 10, "Ge": 19, "S": 21, "Se": 45}, "density_g_per_cm3": 4.415, "youngs_modulus_gpa": 21.72, "mean_coordination": 2.968, "mean_bond_length_angstrom": 2.436, "formation_energy_ev_per_atom": -0.117, "refractive_index": 2.712, "tauc_gap_ev": 1.121, "bulk_modulus_gpa": 19.427, "shear_modulus_gpa": 8.267, "electronic_dielectric_constant": 7.099, "hse06_gap_between_levels_at_gamma_ev": 1.454, "failures": [], "structure_from_the_learned_potential": {"cubic_cell_side_angstrom": 13.497, "positions_angstrom": {"Ag": [[10.919, 0.95, 4.68], [4.54, 4.382, 9.206], [12.203, 5.731, 10.306], [10.238, 10.521, 3.505], [10.351, 12.94, 7.174], [9.335, 2.428, 10.564], [7.92, 6.45, 10.014], [6.744, 12.001, 5.118], [6.128, 7.44, 12.275], [13.104, 6.732, 6.1]], "Ge": [[0.337, 0.018, 8.653], [1.161, 4.7, 8.036], [12.353, 12.92, 1.077], [5.81, 5.443, 1.747], [9.23, 4.846, 12.98], [11.267, 4.844, 2.448], [12.619, 8.231, 2.064], [8.08, 5.425, 4.513], [0.226, 10.864, 7.193], [3.355, 11.567, 8.142], [7.83, 2.568, 6.776], [2.092, 6.133, 1.049], [11.188, 9.118, 8.771], [6.149, 3.278, 12.471], [8.086, 10.812, 11.576], [4.264, 8.096, 9.732], [1.232, 5.453, 11.19], [8.368, 8.787, 6.265], [10.564, 10.279, 13.296]], "S": [[1.703, 1.426, 1.224], [2.28, 10.634, 6.393], [12.148, 6.582, 3.556], [6.086, 8.842, 6.365], [12.614, 11.109, 13.195], [9.787, 5.047, 10.838], [8.354, 11.423, 9.45], [4.869, 1.246, 3.541], [10.499, 8.896, 1.616], [6.413, 8.414, 9.814], [8.119, 4.81, 6.653], [9.119, 11.969, 13.23], [5.516, 11.865, 7.473], [1.866, 4.424, 13.185], [6.068, 4.956, 11.098], [11.924, 1.292, 13.315], [5.967, 5.045, 3.953], [11.269, 5.275, 0.277], [2.132, 3.746, 9.793], [5.565, 8.492, 4.424], [9.349, 4.031, 3.278]], "Se": [[10.574, 11.407, 9.419], [8.39, 2.615, 13.15], [3.112, 7.076, 11.542], [0.555, 7.822, 0.221], [12.947, 13.009, 6.419], [1.844, 0.97, 12.592], [12.641, 2.943, 2.557], [12.644, 8.314, 10.331], [1.579, 7.035, 8.193], [12.509, 3.045, 4.972], [6.491, 9.972, 2.987], [1.8, 5.091, 3.132], [5.108, 1.623, 11.181], [9.605, 1.806, 8.058], [4.937, 3.415, 0.992], [8.919, 7.612, 4.272], [2.451, 3.976, 6.145], [7.78, 6.423, 0.707], [4.04, 0.108, 12.601], [2.182, 6.923, 4.648], [9.065, 10.986, 5.761], [2.676, 0.342, 8.61], [3.892, 6.79, 7.759], [12.367, 4.686, 7.74], [10.59, 12.914, 2.598], [4.383, 12.678, 4.089], [5.537, 2.238, 7.455], [5.822, 11.383, 11.737], [12.173, 9.233, 6.538], [11.333, 0.558, 11.31], [4.766, 11.171, 1.967], [9.457, 7.637, 8.053], [0.073, 9.887, 3.47], [6.03, 0.186, 8.598], [0.037, 11.328, 9.557], [9.409, 8.836, 11.794], [2.982, 10.089, 9.948], [4.992, 9.753, 13.177], [2.223, 8.884, 3.373], [6.966, 1.4, 2.949], [12.734, 1.764, 9.814], [1.008, 13.046, 2.15], [8.163, 0.961, 4.978], [1.089, 2.139, 5.659], [4.259, 7.224, 1.394]]}}, "structure_relaxed_by_dft": {"cubic_cell_side_angstrom": 13.598, "positions_angstrom": {"Ag": [[11.032, 0.875, 4.705], [4.353, 4.765, 9.566], [12.293, 5.719, 10.383], [10.352, 10.586, 3.517], [10.423, 13.03, 7.239], [9.346, 2.474, 10.614], [8.044, 6.596, 10.162], [6.832, 12.064, 5.1], [6.415, 7.671, 12.39], [13.126, 6.778, 6.146]], "Ge": [[0.325, 13.59, 8.782], [1.154, 4.784, 8.112], [12.479, 12.975, 1.078], [5.87, 5.441, 1.716], [9.302, 4.861, 13.062], [11.353, 4.921, 2.456], [12.75, 8.301, 2.081], [8.162, 5.454, 4.526], [0.216, 10.941, 7.258], [3.365, 11.674, 8.232], [7.918, 2.548, 6.831], [2.135, 6.153, 1.055], [11.245, 9.211, 8.801], [6.192, 3.287, 12.516], [8.124, 10.869, 11.69], [4.26, 8.19, 9.869], [1.167, 5.488, 11.309], [8.41, 8.877, 6.285], [10.641, 10.348, 13.392]], "S": [[1.65, 1.434, 1.198], [2.29, 10.713, 6.481], [12.2, 6.68, 3.586], [6.114, 9.003, 6.286], [12.701, 11.187, 13.265], [9.876, 5.097, 10.925], [8.406, 11.531, 9.568], [4.918, 1.233, 3.703], [10.621, 8.977, 1.629], [6.43, 8.474, 9.91], [8.155, 4.806, 6.666], [9.156, 12.01, 13.365], [5.504, 11.984, 7.493], [1.915, 4.44, 13.275], [6.24, 4.936, 11.106], [12.042, 1.267, 13.418], [6.039, 5.109, 3.941], [11.355, 5.28, 0.262], [2.084, 3.775, 9.882], [5.666, 8.517, 4.365], [9.449, 4.073, 3.288]], "Se": [[10.634, 11.503, 9.497], [8.447, 2.625, 13.199], [3.174, 6.995, 11.63], [0.63, 7.881, 0.259], [13.056, 13.119, 6.513], [1.867, 0.967, 12.671], [12.716, 2.988, 2.603], [12.677, 8.346, 10.351], [1.57, 7.127, 8.218], [12.565, 3.026, 5.018], [6.56, 9.987, 2.906], [1.671, 5.15, 3.12], [5.18, 1.572, 11.27], [9.707, 1.819, 8.132], [5.011, 3.396, 0.966], [9.007, 7.661, 4.321], [2.431, 4.034, 6.216], [7.843, 6.444, 0.688], [4.064, 0.104, 12.703], [2.155, 6.962, 4.647], [9.153, 11.067, 5.751], [2.675, 0.344, 8.669], [3.911, 6.934, 7.848], [12.451, 4.758, 7.8], [10.703, 12.983, 2.595], [4.496, 12.707, 4.092], [5.661, 2.192, 7.547], [5.859, 11.447, 11.833], [12.262, 9.307, 6.58], [11.385, 0.622, 11.425], [4.823, 11.217, 1.915], [9.476, 7.76, 8.126], [0.109, 9.961, 3.496], [6.159, 0.14, 8.628], [13.583, 11.38, 9.637], [9.455, 8.888, 11.907], [2.987, 10.2, 10.06], [4.966, 9.794, 13.23], [2.261, 8.941, 3.405], [6.979, 1.503, 3.065], [12.838, 1.775, 9.935], [1.057, 13.113, 2.118], [8.284, 0.969, 5.023], [1.065, 2.185, 5.736], [4.301, 7.231, 1.431]]}}, "run_times": ["melt and quench on the learned potential PET-MAD-S 1.6 (with VASP's single points, to correct its pressure), 6 runs (95 to 101 atoms): 5,587 to 6,709 s each on 4 vCPUs (AMD EPYC).", "r²SCAN+rVV10 relaxation in VASP, 6 runs (95 to 101 atoms): 235 to 2,123 s each on 16 vCPUs (AMD EPYC, Intel Xeon).", "r²SCAN response to a field in VASP, 2 runs (95 to 101 atoms): 1,617 to 6,698 s each on 16 vCPUs (AMD EPYC).", "r²SCAN+rVV10 force constants in VASP, 2 runs (95 to 101 atoms): 601 to 650 s each on 16 vCPUs (AMD EPYC).", "r²SCAN+rVV10 elastic constants in VASP, 6 runs (95 to 101 atoms): 727 to 1,254 s each on 16 vCPUs (AMD EPYC, Intel Xeon).", "HSE06 levels in VASP, 4 runs (95 to 101 atoms): 205 to 1,360 s each on 16 vCPUs (AMD EPYC, Intel Xeon).", "r²SCAN optical spectrum in VASP, 4 runs (95 to 101 atoms): 519 to 1,057 s each on 16 vCPUs (AMD EPYC).", "r²SCAN response to a field in VASP, with no result, 2 runs: 177 to 188 s each on 16 vCPUs (AMD EPYC)."]}